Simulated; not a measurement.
{"formula": "Bi2Te2O7", "space_group": "C2/m", "property": "surface energy and band edges", "of": {"face": "(0 1 0)", "termination": "Bi, with 2 O at 0.28 Å beneath it as cut"}, "method": {"name": "r²SCAN on a slab, with HSE06 for the band edges that are marked so", "program": "dft", "known_error": "In our tests on ten faces, ionisation energies were on average 0.4 eV off in HSE06 and 0.8 in r²SCAN, and up to 1.1 and 1.7 too low (MgO), and seven faces' affinities 0.3 and 0.4 eV off on average, and up to 0.9 and 1.2; the surface energy is untested."}, "notes": ["The band edges are the crystal's own, and leave out the face's states in the gap.", "The cut breaks 8.5 Bi–O (2.56 Å) bonds per nm², for the two new faces together.", "The slab is bare and stoichiometric. A learned potential (PET-OMat) chose its cut and starting positions, from which r²SCAN relaxed it, with its middle held. A reconstruction may have been missed.", "The remaining notes are on the crystal's structure and ground state.", "With spin–orbit coupling a gap in r²SCAN is usually too narrow, so it needn't be nearer the real one than the gap without."], "structure": {"cell": {"a": 8.161, "b": 7.837, "c": 5.853, "beta": 98.38}, "sites": [["Bi", "4g", 0, 0.277, 0], ["Te", "4i", 0.2463, 0, 0.5756], ["O", "2c", 0, 0, 0.5], ["O", "4i", 0.4999, 0, 0.2273], ["O", "8j", 0.2331, 0.1877, 0.7768]], "relaxed_in": "r²SCAN", "starting_structure": "a calculated one from the Alexandria database", "slab": {"atoms": 55, "thickness_A": 19.6, "surface_cell": {"a": 5.85, "b": 8.16, "gamma": 81.6}}}, "values": {"surface_energy_J_per_m2": 0.39, "ionisation_energy_eV": 5.27, "electron_affinity_eV": 2.32, "ionisation_energy_hse06_eV": 5.7, "electron_affinity_hse06_eV": 2.06, "gap_at_face_eV": 2.77, "empty_surface_states_below_conduction_bottom_eV": 0.18, "tensile_surface_stress_averaged_over_directions_N_per_m": 0.0, "outer_atoms_move_out_from_slab_middle_A": {"Bi": -0.19}}, "ground_state": {"method": "r²SCAN", "program": "dft", "energy_above_hull_meV_per_atom": 52, "magnetic_order": "none"}, "notes_on_the_results": {"notes": ["The values leave out spin–orbit coupling, which takes the crystal's gap from 2.95 to 2.72 eV, and can move both band edges.", "The remaining notes are on the crystal's structure and ground state.", "The crystal lies 52 meV per atom above another structure of this formula, one from the Materials Project in space group Pbcn.", "Without spin–orbit coupling, a wide gap in r²SCAN of an oxide of Bi is typically within about 10% of the measured edge of absorption."]}, "run_times": {"this_property": ["The learned potential PET-OMat, first guess at the structure, which DFT may not use (11 atoms): 11 s on 4 vCPUs (Intel Xeon).", "The learned potential PET-OMat, screening and relaxations of candidate slabs, 3 runs (at most 128 atoms): from 83 s (1 face) to 6.6 min (13 faces) on 16 vCPUs (Intel Xeon), summing to 9.6 min.", "r²SCAN relaxation in a fixed cell, 2 runs (cell with vacuum, 10 steps): 76 s (33 atoms, 9 k-points) and 89 s (44 atoms, 6 k-points) on 4 vCPUs (Intel Xeon 6975P-C).", "r²SCAN relaxation in a fixed cell (55 atoms, 9 k-points, cell with vacuum, 8 steps): 27 s on 16 vCPUs (AMD EPYC).", "r²SCAN single point, 5 runs: from 8 s (11 atoms, 72 k-points) to 60 s (55 atoms, 12 k-points, cell with vacuum) on 4 vCPUs, summing to 2.5 min.", "r²SCAN single point with band energies (55 atoms, 12 k-points, bands at 29 k-points, cell with vacuum): 76 s on 16 vCPUs (Intel Xeon).", "r²SCAN single point with band energies (11 atoms, 45 k-points, bands at 1 k-point): 7 s on 4 vCPUs (Intel Xeon 6975P-C).", "HSE06 single point with band energies (11 atoms, 45 k-points, bands at 3 k-points): 20 s on 16 vCPUs (Intel Xeon).", "r²SCAN single point with band energies (11 atoms, 45 k-points, bands at 1 k-point): 8 s on 4 vCPUs (Intel Xeon).", "r²SCAN single point with band energies, 2 runs (cell with vacuum): 43 s (55 atoms, 12 k-points, bands at 29 k-points) and 2.2 min (66 atoms, 8 k-points, bands at 22 k-points) on 16 vCPUs (Intel Xeon).", "r²SCAN single point, 3 runs: from 11 s (11 atoms, 84 k-points) to 31 s (33 atoms, 6 k-points, cell with vacuum) on 4 vCPUs (Intel Xeon), summing to 66 s.", "r²SCAN single point, 4 runs (cell with vacuum): from 16 s (33 atoms, 12 k-points) to 46 s (66 atoms, 8 k-points) on 16 vCPUs (Intel Xeon), summing to 1.7 min.", "HSE06 single point, 3 runs (6 k-points, cell with vacuum): from 67 s (33 atoms) to 2.5 min (44 atoms) on 16 vCPUs (Intel Xeon), summing to 5.0 min.", "r²SCAN relaxation in a fixed cell, 3 runs (6 k-points, cell with vacuum): from 12 s (33 atoms, 7 steps) to 89 s (66 atoms, 16 steps) on 16 vCPUs (Intel Xeon), summing to 2.0 min.", "Together these used 6.7 vCPU-hours.", "These runs were for 3 cuts of its faces together."]}}